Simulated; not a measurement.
{"series": "A free film of a compound in the phase monoclinic (P2₁/c) with (-111) faces, 5 layers of cations thick, at its crystal's own lattice, with 1 × (HCl taken up) on each face of the cell", "what_changes": "the compound", "about": "These values are gathered from the members' own records, and the series may have further members that aren't given here. A pair of members is compared in the methods that have both. The methods disagree on it if two put it in opposite orders, each by more than any stated margin, and it's otherwise too close to tell if one is within that margin. Signs are counted likewise. A percentage is null where the mean size is within the margin. Agreement between methods doesn't show that they're right.", "quantities": [{"quantity": "the mean surface energy of its two faces, against free HCl at 0 K, in J/m²", "methods_and_checks": ["Single points, in VASP unless another code is named, on r²SCAN+rVV10 structures that the learned potential PET-MAD searched, at 0 K with static nuclei. One-shot HSE06 is HSE06's energy and levels on r²SCAN+rVV10's orbitals, without self-consistency. It hasn't been checked against measurements. A search with twice the effort, from another seed, found a lower form, by over 0.02 J/m², in 3 of 34 films with an ending or moved ions that keep their phase. The largest gain was 0.09 J/m², or 8% of their mean surface energy. The records give the forms so found, but a film with no such start may have missed as much."], "members": [{"member": "HfO2", "r²SCAN+rVV10": 0.682, "r²SCAN": 0.525, "PBEsol": 0.479, "LDA": 0.561, "one-shot HSE06": 0.46}, {"member": "ZrO2", "r²SCAN+rVV10": 0.584, "r²SCAN": 0.442, "PBEsol": 0.423, "LDA": 0.499, "one-shot HSE06": 0.407}, {"member": "Hf0.5Zr0.5O2", "r²SCAN+rVV10": 0.63, "r²SCAN": 0.48, "PBEsol": 0.449, "LDA": 0.528, "one-shot HSE06": 0.431}], "agreement": {"margin": 0.02, "all methods": {"on_each_member's_sign": {"agree": 3, "disagree": 0}, "on_each_pair's_order": {"agree": 3, "disagree": 0}}, "r²SCAN against r²SCAN+rVV10": {"on_each_member's_sign": {"agree": 3, "disagree": 0}, "on_each_pair's_order": {"agree": 3, "disagree": 0}, "mean_difference": -0.15, "mean_absolute_difference_as_percent_of_the_mean_size": 23.7, "mean_absolute_difference_in_changes_between_members_as_percent_of_their_mean_size": 15.3}, "PBEsol against r²SCAN+rVV10": {"on_each_member's_sign": {"agree": 3, "disagree": 0}, "on_each_pair's_order": {"agree": 3, "disagree": 0}, "mean_difference": -0.182, "mean_absolute_difference_as_percent_of_the_mean_size": 28.7, "mean_absolute_difference_in_changes_between_members_as_percent_of_their_mean_size": 42.9}, "LDA against r²SCAN+rVV10": {"on_each_member's_sign": {"agree": 3, "disagree": 0}, "on_each_pair's_order": {"agree": 3, "disagree": 0}, "mean_difference": -0.103, "mean_absolute_difference_as_percent_of_the_mean_size": 16.2, "mean_absolute_difference_in_changes_between_members_as_percent_of_their_mean_size": 36.7}, "one-shot HSE06 against r²SCAN+rVV10": {"on_each_member's_sign": {"agree": 3, "disagree": 0}, "on_each_pair's_order": {"agree": 3, "disagree": 0}, "mean_difference": -0.199, "mean_absolute_difference_as_percent_of_the_mean_size": 31.5, "mean_absolute_difference_in_changes_between_members_as_percent_of_their_mean_size": 45.9}}}, {"quantity": "the film's energy over the compound's usual crystal, against free HCl at 0 K, in meV per cation", "methods_and_checks": ["Single points, in VASP unless another code is named, on r²SCAN+rVV10 structures that the learned potential PET-MAD searched, at 0 K with static nuclei. One-shot HSE06 is HSE06's energy and levels on r²SCAN+rVV10's orbitals, without self-consistency. It hasn't been checked against measurements. A search with twice the effort, from another seed, found a lower form, by over 0.02 J/m², in 3 of 34 films with an ending or moved ions that keep their phase. The largest gain was 0.09 J/m², or 8% of their mean surface energy. The records give the forms so found, but a film with no such start may have missed as much."], "members": [{"member": "HfO2", "r²SCAN+rVV10": 185.5, "r²SCAN": 142.8, "PBEsol": 130.3, "LDA": 152.4, "one-shot HSE06": 125.0}, {"member": "ZrO2", "r²SCAN+rVV10": 161.8, "r²SCAN": 122.5, "PBEsol": 117.1, "LDA": 138.1, "one-shot HSE06": 112.8}, {"member": "Hf0.5Zr0.5O2", "r²SCAN+rVV10": 172.8, "r²SCAN": 131.8, "PBEsol": 123.2, "LDA": 144.8, "one-shot HSE06": 118.3}], "agreement": {"margin": 3.0, "all methods": {"on_each_member's_sign": {"agree": 3, "disagree": 0}, "on_each_pair's_order": {"agree": 3, "disagree": 0}}, "r²SCAN against r²SCAN+rVV10": {"on_each_member's_sign": {"agree": 3, "disagree": 0}, "on_each_pair's_order": {"agree": 3, "disagree": 0}, "mean_difference": -41.0, "mean_absolute_difference_as_percent_of_the_mean_size": 23.6, "mean_absolute_difference_in_changes_between_members_as_percent_of_their_mean_size": 14.3}, "PBEsol against r²SCAN+rVV10": {"on_each_member's_sign": {"agree": 3, "disagree": 0}, "on_each_pair's_order": {"agree": 3, "disagree": 0}, "mean_difference": -49.8, "mean_absolute_difference_as_percent_of_the_mean_size": 28.7, "mean_absolute_difference_in_changes_between_members_as_percent_of_their_mean_size": 44.3}, "LDA against r²SCAN+rVV10": {"on_each_member's_sign": {"agree": 3, "disagree": 0}, "on_each_pair's_order": {"agree": 3, "disagree": 0}, "mean_difference": -28.3, "mean_absolute_difference_as_percent_of_the_mean_size": 16.3, "mean_absolute_difference_in_changes_between_members_as_percent_of_their_mean_size": 39.7}, "one-shot HSE06 against r²SCAN+rVV10": {"on_each_member's_sign": {"agree": 3, "disagree": 0}, "on_each_pair's_order": {"agree": 3, "disagree": 0}, "mean_difference": -54.7, "mean_absolute_difference_as_percent_of_the_mean_size": 31.5, "mean_absolute_difference_in_changes_between_members_as_percent_of_their_mean_size": 48.5}}}, {"quantity": "the film's gap, in eV", "methods_and_checks": ["Single points, in VASP unless another code is named, on r²SCAN+rVV10 structures that the learned potential PET-MAD searched, at 0 K with static nuclei. One-shot HSE06 is HSE06's energy and levels on r²SCAN+rVV10's orbitals, without self-consistency. The crystals' ionisation energies in HSE06, one-shot or self-consistent, against 9 from photoemission on oxides and GaN: 7% off on average (our mark is 10%), and 3 are too large in size; the changes between them are 71% off (mark 50%), and 24 of 27 go the right way. This missed our marks. A search with twice the effort, from another seed, found a lower form, by over 0.02 J/m², in 3 of 34 films with an ending or moved ions that keep their phase. The largest gain was 0.09 J/m², or 8% of their mean surface energy. The records give the forms so found, but a film with no such start may have missed as much. With hydrogen on the faces, the levels depend on which of several nearly tied arrangements is lowest. In 33 of our first 94 watered films with several forms, those within 0.1 eV of each other differed by over 0.5 eV in the vacuum's step, and by up to 1.9 eV, or 30% of an ionisation energy. One-shot gaps are wider than self-consistent ones by 10% in TiO2, 32% in CeO2, and within 5% of them in our other compounds that had both."], "members": [{"member": "HfO2", "r²SCAN+rVV10": 4.5, "one-shot HSE06": 5.66}, {"member": "ZrO2", "r²SCAN+rVV10": 4.09, "one-shot HSE06": 5.23}, {"member": "Hf0.5Zr0.5O2", "r²SCAN+rVV10": 4.2, "one-shot HSE06": 5.35}], "agreement": {"margin": 0.05, "one-shot HSE06 against r²SCAN+rVV10": {"on_each_member's_sign": {"agree": 3, "disagree": 0}, "on_each_pair's_order": {"agree": 3, "disagree": 0}, "mean_difference": 1.15, "mean_absolute_difference_as_percent_of_the_mean_size": 27.0, "mean_absolute_difference_in_changes_between_members_as_percent_of_their_mean_size": 4.9}}}, {"quantity": "the crystal's ionisation energy through the film's faces, as their mean, in eV", "methods_and_checks": ["Single points, in VASP unless another code is named, on r²SCAN+rVV10 structures that the learned potential PET-MAD searched, at 0 K with static nuclei. One-shot HSE06 is HSE06's energy and levels on r²SCAN+rVV10's orbitals, without self-consistency. The crystals' ionisation energies in HSE06, one-shot or self-consistent, against 9 from photoemission on oxides and GaN: 7% off on average (our mark is 10%), and 3 are too large in size; the changes between them are 71% off (mark 50%), and 24 of 27 go the right way. This missed our marks. A search with twice the effort, from another seed, found a lower form, by over 0.02 J/m², in 3 of 34 films with an ending or moved ions that keep their phase. The largest gain was 0.09 J/m², or 8% of their mean surface energy. The records give the forms so found, but a film with no such start may have missed as much. With hydrogen on the faces, the levels depend on which of several nearly tied arrangements is lowest. In 33 of our first 94 watered films with several forms, those within 0.1 eV of each other differed by over 0.5 eV in the vacuum's step, and by up to 1.9 eV, or 30% of an ionisation energy. One-shot gaps are wider than self-consistent ones by 10% in TiO2, 32% in CeO2, and within 5% of them in our other compounds that had both."], "members": [{"member": "HfO2", "r²SCAN+rVV10": 7.39, "one-shot HSE06": 8.13}, {"member": "ZrO2", "r²SCAN+rVV10": 7.35, "one-shot HSE06": 8.08}, {"member": "Hf0.5Zr0.5O2", "r²SCAN+rVV10": 7.37, "one-shot HSE06": 8.1}], "agreement": {"margin": 0.05, "one-shot HSE06 against r²SCAN+rVV10": {"on_each_member's_sign": {"agree": 3, "disagree": 0}, "on_each_pair's_order": {"agree": 0, "disagree": 0, "too_close_to_tell": 3}, "mean_difference": 0.733, "mean_absolute_difference_as_percent_of_the_mean_size": 10.0, "mean_absolute_difference_in_changes_between_members_as_percent_of_their_mean_size": null}}}, {"quantity": "the energy of the change from the bare film, against free HCl at 0 K, in eV for each (HCl taken up)", "methods_and_checks": ["Single points, in VASP unless another code is named, on r²SCAN+rVV10 structures that the learned potential PET-MAD searched, at 0 K with static nuclei. One-shot HSE06 is HSE06's energy and levels on r²SCAN+rVV10's orbitals, without self-consistency. It hasn't been checked against measurements. A search with twice the effort, from another seed, found a lower form, by over 0.02 J/m², in 3 of 34 films with an ending or moved ions that keep their phase. The largest gain was 0.09 J/m², or 8% of their mean surface energy. The records give the forms so found, but a film with no such start may have missed as much."], "members": [{"member": "HfO2", "r²SCAN+rVV10": -2.236, "r²SCAN": -2.005, "PBEsol": -1.901, "LDA": -2.273, "one-shot HSE06": -1.823}, {"member": "ZrO2", "r²SCAN+rVV10": -2.156, "r²SCAN": -1.933, "PBEsol": -1.826, "LDA": -2.202, "one-shot HSE06": -1.763}, {"member": "Hf0.5Zr0.5O2", "r²SCAN+rVV10": -2.193, "r²SCAN": -1.965, "PBEsol": -1.86, "LDA": -2.234, "one-shot HSE06": -1.787}], "agreement": {"margin": 0.03, "all methods": {"on_each_member's_sign": {"agree": 3, "disagree": 0}, "on_each_pair's_order": {"agree": 2, "disagree": 0, "too_close_to_tell": 1}}, "r²SCAN against r²SCAN+rVV10": {"on_each_member's_sign": {"agree": 3, "disagree": 0}, "on_each_pair's_order": {"agree": 3, "disagree": 0}, "mean_difference": 0.227, "mean_absolute_difference_as_percent_of_the_mean_size": 10.4, "mean_absolute_difference_in_changes_between_members_as_percent_of_their_mean_size": 10.0}, "PBEsol against r²SCAN+rVV10": {"on_each_member's_sign": {"agree": 3, "disagree": 0}, "on_each_pair's_order": {"agree": 3, "disagree": 0}, "mean_difference": 0.333, "mean_absolute_difference_as_percent_of_the_mean_size": 15.2, "mean_absolute_difference_in_changes_between_members_as_percent_of_their_mean_size": 6.3}, "LDA against r²SCAN+rVV10": {"on_each_member's_sign": {"agree": 3, "disagree": 0}, "on_each_pair's_order": {"agree": 3, "disagree": 0}, "mean_difference": -0.0413, "mean_absolute_difference_as_percent_of_the_mean_size": 1.9, "mean_absolute_difference_in_changes_between_members_as_percent_of_their_mean_size": 11.2}, "one-shot HSE06 against r²SCAN+rVV10": {"on_each_member's_sign": {"agree": 3, "disagree": 0}, "on_each_pair's_order": {"agree": 2, "disagree": 0, "too_close_to_tell": 1}, "mean_difference": 0.404, "mean_absolute_difference_as_percent_of_the_mean_size": 18.4, "mean_absolute_difference_in_changes_between_members_as_percent_of_their_mean_size": 25.0}}}, {"quantity": "the mean surface stress, in N/m", "methods_and_checks": ["Single points, in VASP unless another code is named, on r²SCAN+rVV10 structures that the learned potential PET-MAD searched, at 0 K with static nuclei. One-shot HSE06 is HSE06's energy and levels on r²SCAN+rVV10's orbitals, without self-consistency. It hasn't been checked against measurements. A search with twice the effort, from another seed, found a lower form, by over 0.02 J/m², in 3 of 34 films with an ending or moved ions that keep their phase. The largest gain was 0.09 J/m², or 8% of their mean surface energy. The records give the forms so found, but a film with no such start may have missed as much."], "members": [{"member": "HfO2", "r²SCAN+rVV10": 2.55}, {"member": "ZrO2", "r²SCAN+rVV10": 2.35}, {"member": "Hf0.5Zr0.5O2", "r²SCAN+rVV10": 2.45}]}]}